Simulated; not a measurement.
{"formula": "Y", "space_group": "Fmm2", "property": "magnetic ground state among collinear orders", "method": {"name": "r²SCAN", "program": "dft", "known_error": "On metals with no moment on V to Ni or in an f shell in our tests, it told rightly whether a magnet has a net moment or is an antiferromagnet in 4 of 7, gave moments to 7 of 18 that have no magnetic order, and made weak magnets' moments several times too large. Its competing phases and elements may have used any of our builds. Put on one zero, their energies agreed within 0.13 meV per atom in nine of ten, but about one magnetic run in fifty ended in another state."}, "notes": ["The moments are spins alone, and a site's is that within a sphere whose radius is about 0.4 of its atom's shortest bond.", "A label such as Y1 counts that element's sites, in the structure's order."], "caution": "Some of these results are doubtful; see the notes after them.", "values": {"magnetic_order": "antiferromagnetic", "kind_of_order_is_decided_in_this_method": true, "net_moment_μB_per_formula_unit": 0.0, "site_moments_μB": {"Y1": [0.25, -0.25], "Y2": [0.16, -0.16, 0.13, -0.13]}, "list_of_orders": [{"order": "another order", "energy_meV_per_magnetic_atom": -7.3}, {"order": "spins opposed in all of the Y2–Y2 pairs at 3.52 Å and none of the Y1–Y1 pairs at 3.59 Å", "energy_meV_per_magnetic_atom": -1.7}, {"order": "parallel spins (0.4 μB on only 1/3 of the Y)", "energy_meV_per_magnetic_atom": 0}]}, "structure": {"cell": {"a": 3.691, "b": 17.63, "c": 6.181}, "sites": [["Y", "4a", 0, 0, 0], ["Y", "8c", 0, 0.1641, 0.3399]], "relaxed_in": "r²SCAN", "starting_structure": "a calculated one from the Open Quantum Materials Database"}, "ground_state": {"method": "r²SCAN", "program": "dft", "energy_above_hull_meV_per_atom": 49}, "notes_on_the_results": {"notes": ["By their coarse meshes of k-points, the list's energies can be several meV off.", "Another structure of this formula, a measured one (COD 9010984) in space group P6_3/mmc, lies 49 meV per atom below the crystal.", "Spins are opposed in half of the Y2–Y2 pairs at 3.55 Å and in half of the Y1–Y2 pairs at 3.57 Å. DFT often gives a metal weak moments that the real one lacks, so this one's may not be real.", "This is the lowest state found from nine collinear starts. The list's distances and energies, per Y, are from rougher runs with fewer k-points, on the structure relaxed from parallel spins. The order that ends lowest has half of Y2–Y2 at 3.52 Å and none of Y1–Y1 at 3.59 Å opposed. With the two compared states relaxed and with the full k-points, this state lies 8.0 meV per Y below parallel spins. The list leaves out further states, from +5.1 up.", "In its magnetic order, a distortion shifts atoms by up to 0.01 Å, which is averaged out in the structure that is given."]}}